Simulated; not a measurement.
{"formula": "Ga2SnSe4", "space_group": "Cccm", "property": "electronic permittivity and Born charges", "method": {"name": "HSE06 perturbation theory, with the ions held, on the structure from r²SCAN+rVV10", "program": "dft", "known_error": "In our tests of HSE06 on 19 crystals without moments, the electronic permittivity was typically 2% from the measured one, and at worst 35% too low."}, "notes": ["The indices and the reflectance, at normal incidence, hold well below the gap and above the vibrations, and the polarisability is by Clausius and Mossotti's relation. A single permittivity is a mean over directions, and the single index and the reflectance follow from the mean electronic permittivity. The principal indices are listed lowest first, and the birefringence is their spread.", "Tensors have x along a and y in the plane of a and b, and a Born tensor is that of the atom at its site's listed position, with a row for each direction of the field. An element's sites are numbered in the structure's order.", "The values leave out spin–orbit coupling.", "The remaining notes are on the crystal's structure and ground state.", "The gap in r²SCAN+rVV10 is typically 20 to 30% too narrow, by our tests."], "caution": "Some of these results are doubtful; see the notes after them.", "structure": {"cell": {"a": 6.26, "b": 10.628, "c": 10.673}, "sites": [["Ga", "8l", 0.0017, 0.2622, 0], ["Sn", "4a", 0, 0, 0.25], ["Se", "8k", 0.25, 0.25, 0.1736], ["Se", "8l", 0.2325, 0.9227, 0]], "relaxed_in": "r²SCAN+rVV10", "starting_structure": "a calculated one from the Alexandria database"}, "values": {"electronic_permittivity": 9.2, "refractive_index": 3.03, "principal_refractive_indices": [2.977, 3.047, 3.073], "birefringence": 0.096, "reflectance_below_the_gap": 0.254, "electronic_polarisability_Å3_per_formula_unit": 31.0, "electronic_permittivity_tensor": [[8.86, 0, 0], [0, 9.44, 0], [0, 0, 9.28]], "born_charges_e": [{"site": "Ga", "mean": 2.7, "tensor": [[3.71, -0.78, 0], [0, 2.27, 0], [0, 0, 2.14]]}, {"site": "Sn", "mean": 4.92, "tensor": [[3.09, 0, 0], [0, 5.84, 0], [0, 0, 5.81]]}, {"site": "Se1", "mean": -2.57, "tensor": [[-2.68, -0.79, 0], [-1.26, -2.64, 0], [0, 0, -2.4]]}, {"site": "Se2", "mean": -2.59, "tensor": [[-2.58, 0.56, 0], [0.39, -2.54, 0], [0, 0, -2.64]]}]}, "ground_state": {"method": "r²SCAN+rVV10", "program": "dft", "energy_above_hull_meV_per_atom": 38, "magnetic_order": "none"}, "notes_on_the_results": {"notes": ["Those differ slightly, which adds to the error of any difference between the runs, and can by itself fail a check.", "The field's first k-mesh was too coarse, so HSE06's response is from a finer one.", "The structure's stability wasn't tested in HSE06. In r²SCAN+rVV10 a vibration at Γ is imaginary, at 48i cm⁻¹."]}, "run_times": {"this_property": ["HSE06 single point (14 atoms, 18 k-points): 20 s on 16 vCPUs (Intel Xeon).", "HSE06 DFPT permittivity and Born charges with their ground state (14 atoms, 18 k-points): 7.1 min on 32 vCPUs (AMD EPYC).", "r²SCAN DFPT permittivity and Born charges with their ground state (14 atoms, 18 k-points): 2.2 min on 16 vCPUs (Intel Xeon).", "r²SCAN DFPT permittivity and Born charges with their ground state (14 atoms, 48 k-points, 144-point k-mesh for the density and further k-points of its own for the field's response): 2.0 min on 16 vCPUs (AMD EPYC).", "HSE06 DFPT permittivity and Born charges with their ground state (14 atoms, 75 k-points, further k-points of its own for the field's response): 7.7 min on 32 vCPUs (Intel Xeon).", "Together these used 9.1 vCPU-hours."]}}